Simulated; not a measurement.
{"formula": "Y6Si2TeSe3", "space_group": "C2/m", "property": "orbital make-up of the electronic states", "method": {"name": "r²SCAN+rVV10, with Löwdin's projections of the states", "program": "our DFT code", "known_error": "In our tests on 61 crystals, our DFT code and VASP agreed within 0.05 eV on a centre and 1 point on a share nine times in ten, but another choice of orbitals often changes a share by 10 to 60% of itself, and typically moves a centre by 0.1 eV, or by 0.3 for an early metal's d and 0.7 for a metal's p."}, "notes": ["Our DFT code projects the states on free atoms' orbitals, made orthogonal by Löwdin's method, and our own script averages over energy, so counts and shares are approximate.", "A shell's centre is the mean energy of the middle 80% of its filled states, over all its element's atoms, and its marks are the means around their 10% and 90% points. Its count includes its share of the bonds, so a formally empty shell has one too.", "Energies are from the Fermi level, and states are counted down to −17 eV. A shell may have gaps between its marks, so its centre is a mean and needn't be a level. Weight in a distant band can pull a mark far out, and the centre too.", "Densities of states are of both spins, and are converged to about 5%, except beside narrow peaks and in dips. Those at the Fermi level are averaged over about 0.1 eV, so beside a steep edge they take in its tail.", "The rest of the states lies in shells that aren't named, such as most elements' outer s, or in no orbital, as between the atoms. Most metals' empty p shells aren't projected on, so their neighbours' counts and shares take in part of that weight.", "The d shell of Y is wide enough to take in part of the neighbours' states, so its weight in the filled states and at the Fermi level can be too high.", "These states are calculated without spin–orbit coupling, which would split Se 4p and Te 5p."], "values": {"filled_shells": {"Y 4d": {"electrons_per_atom": 2.1, "centre_eV": -3.19, "lower_mark_eV": null, "upper_mark_eV": -0.6}, "Si 3p": {"electrons_per_atom": 3.3, "centre_eV": -1.86, "lower_mark_eV": -3.2, "upper_mark_eV": -1.2}, "Te 5s": {"electrons_per_atom": 1.6, "centre_eV": -12.68, "lower_mark_eV": -12.8, "upper_mark_eV": -12.3}, "Te 5p": {"electrons_per_atom": 4.5, "centre_eV": -4.27, "lower_mark_eV": -5.6, "upper_mark_eV": -3.1}, "Se 4p": {"electrons_per_atom": 4.7, "centre_eV": -4.61, "lower_mark_eV": -5.6, "upper_mark_eV": -3.4}}, "states_at_the_fermi_level_per_eV_per_atom": 0.29, "mean_states_per_eV_per_atom_in_ranges_from_the_fermi_level": {"−1.5 to 0 eV": 0.29, "−0.3 to 0 eV": 0.27, "0 to 0.3 eV": 0.29, "0 to 1.5 eV": 0.46}, "shares_at_the_fermi_level_percent": {"Y 4d": 82, "Si 3p": 6, "Se 4p": 5, "Te 5p": 2, "the rest": 5}, "states_at_the_fermi_level_per_eV_per_atom_of_its_element": {"Y 4d": 0.47, "Si 3p": 0.095, "Te 5s": 0.003, "Te 5p": 0.076, "Se 4p": 0.053}}, "structure": {"cell": {"a": 18.015, "b": 4.13, "c": 8.336, "beta": 102.86}, "sites": [["Y", "4i", 0.1703, 0, 0.5765], ["Y", "4i", 0.1733, 0, 0.1057], ["Y", "4i", 0.4919, 0, 0.7301], ["Si", "4i", 0.3327, 0, 0.6646], ["Te", "2a", 0, 0, 0], ["Se", "2c", 0, 0, 0.5], ["Se", "4i", 0.3377, 0, 0.1635]], "relaxed_in": "r²SCAN+rVV10", "starting_structure": "a calculated one from the Alexandria database"}, "ground_state": {"method": "r²SCAN+rVV10", "program": "our DFT code", "energy_above_hull_meV_per_atom": 35, "magnetic_order": "none"}, "notes_on_the_results": {"notes": ["Part of Y 4d lies far down, among the s bands, which pull its lower mark down to −8.6 eV, so that isn't given as a value.", "Within 1.5 eV of the Fermi level the density of states, per eV and atom and averaged over about 0.1 eV, is highest (0.79) at the upper end of that range. Within 1.5 eV of the Fermi level it is lowest (0.11) at −0.80 eV."]}, "run_times": {"this_property": ["Our DFT code, r²SCAN+rVV10 single point with density of states (12 atoms, 405 k-points, 2,048-point k-mesh for the density of states): 98 s on 16 vCPUs (AMD EPYC)."]}}